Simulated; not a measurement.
{"material": "amorphous SiO₂/largely crystalline HfO₂ with an oxide layer of 50% Ta and 50% Zr, at 10.9×10¹⁴ cations/cm²", "family": "thinner and thicker dipole layers between amorphous silica and largely crystalline hafnia", "design": {"dopant": "Ta", "codopant": "Zr", "share": 50, "cations": 12}, "added_cations_1e14_per_cm2": {"Ta": 5.44, "Zr": 5.44}, "method": "Learned potentials made this structure. NEP89 quenched the two films, and PET-MAD relaxed them, and then, with every mass set to 25 u, melted the middle of the stack at 5000 K, held it at 3200 K for 4.5 ps, cooled it to 1400 K in 9 ps and then to 100 K, and relaxed it. r²SCAN at 500 eV (PAW, Γ point, dipole correction) then relaxed it for up to 12 steps, towards 0.12 eV/Å. Atoms tagged 0 stayed where the potentials put them, and those tagged 2 moved as one body. The undoped stacks' and crystalline oxides' values were calculated beforehand in the DFT code, with the same PAW files. A threshold shift is the vacuum step of a blank, which is the same stack with a layer of HfO₂, less this stack's. The blank's layer has as many cations as this one. What HSE06 adds to the blank is taken from a blank with eight. No cell was tested for whether bonds still join the silica to the hafnia.", "check_against_measurements": "At this dose the method failed its check. With La, Al and Y, mean shifts from the blank were 0.37 V off, where predicting no shift gives 0.29, though the three came out in the measured order. From the stack with no layer, which wasn't the check's zero, they were 0.20 V off. The measured values were interpolated or scaled from other doses, and the other elements and quantities are unchecked at this one. Measured with Ta alone, in other stacks: about +0.1 V from a cap of unknown dose (Sato et al., VLSI Symposium 2008). No measured shift was compared for Zr.", "limits": "There is no silicon channel, gate metal or fixed charge, and the layer was put at the interface by hand. The potentials have no explicit long-range electrostatics. PET-MAD's energies favour large dipoles more than r²SCAN's do, so it probably exaggerates differences between layers. The slab's free faces can set its gap. The melt's height is fixed by an assumed volume for each oxide, which the added thickness mostly repeats.", "note": "This is one small glass. Its step scatters from glass to glass by 0.6 to 1.2 V, depending on the layer, so only the mean of many is a prediction. A state's shares are as the DFT code divides it among the atoms, and another division would give other shares.", "zero_of_the_shifts": "The blank only adds HfO₂ to HfO₂, which should shift nothing, yet its vacuum step lies 0.41 ± 0.05 V from that of the stack with no layer, for an unknown cause. So the zero of these shifts is unsure by about that much, and those from the blank were mostly more negative than the measured ones. This layer's mean shift is negative from the blank and positive from the stack with no layer, so the calculation doesn't show which way it moves a threshold.", "threshold_shift_of_all_cells_V": {"mean": -0.177, "standard_error": 0.065, "cells": 128, "mean_from_the_stack_with_no_layer": 0.232}, "r2SCAN": {"vacuum_step_hafnia_less_silica_eV": -1.69, "slab_gap_eV": 4.06, "highest_filled_state_shares": {"O": 0.95, "Si": 0.0, "Hf": 0.04, "Zr": 0.0, "Ta": 0.0}, "lowest_empty_state_shares": {"O": 0.32, "Si": 0.0, "Hf": 0.06, "Zr": 0.22, "Ta": 0.39}, "threshold_shift_V": 0.622, "largest_force_left_eV_per_angstrom": 0.097, "dopants": {"Ta": {"effective_coordination_number": 4.83, "oxygen_bond_angstrom": 1.935, "share_of_its_oxygens_on_Si": 0.31, "share_of_its_oxygens_on_Hf": 0.27}, "Zr": {"effective_coordination_number": 4.86, "oxygen_bond_angstrom": 2.069, "share_of_its_oxygens_on_Si": 0.07, "share_of_its_oxygens_on_Hf": 0.69}}, "Si_O_Si_bridges": 43, "oxygens_on_one_Si": 10, "O_O_bonds": 0}, "structure_from_the_learned_potentials": {"cell_angstrom": [10.5, 10.5, 31.0], "elements": "O O Si O Si O Si O O O O Si O Si O O Si O O O O O O Si O O O O Si O O O Si Si Si O O Si O O Si O Si O O Si Si O O Si O Si Si O Si Si O O O O O O O O O O O Si O O Si Si Hf O O Hf O Hf Hf O O O O O O Hf O Hf O O O O O Hf Hf O Hf Hf O O Hf Hf O O Hf Hf Hf O O Hf O Hf O O O O O O Hf Hf O O O Hf O Hf O O O O O O O O O O O O Hf O O O Hf Hf O Zr O O O O Zr O O Ta O O O Ta Zr O O Zr O O O Ta Zr O O O Ta O O O O O Ta Ta O Zr O O O", "tags": "111000110001001010101111110011110111101001001100010100001011100110110101222222112212222211212222122111211211212111222212121211211121111121121121111111111111111111111111111111111111111", "positions_angstrom": [[6.524, 3.64, 11.006], [5.311, 2.479, 12.939], [1.956, 6.326, 10.799], [10.055, 2.446, 9.007], [4.059, 4.326, 6.057], [10.076, 6.903, 7.849], [3.392, 9.278, 13.007], [8.844, 2.598, 11.393], [9.13, 8.247, 5.97], [6.52, 6.773, 7.812], [8.006, 0.011, 5.903], [5.237, 9.505, 10.649], [5.602, 4.932, 5.992], [1.937, 6.441, 5.749], [1.422, 7.459, 9.761], [5.473, 0.71, 6.64], [7.852, 5.898, 13.832], [7.048, 4.171, 8.044], [7.348, 6.95, 12.653], [9.766, 10.467, 7.756], [8.955, 0.352, 10.261], [5.374, 8.248, 9.642], [4.915, 0.44, 9.885], [3.686, 1.453, 9.45], [5.38, 5.223, 9.542], [0.656, 6.253, 11.829], [3.003, 5.303, 5.211], [2.064, 6.485, 7.375], [9.281, 1.076, 11.701], [7.162, 6.216, 15.284], [2.639, 5.135, 9.911], [4.02, 8.045, 13.862], [3.913, 1.186, 6.484], [7.774, 8.158, 11.625], [6.902, 4.445, 9.66], [6.631, 9.367, 11.57], [3.163, 6.806, 11.742], [9.46, 9.825, 6.265], [5.053, 5.125, 12.789], [7.665, 1.368, 8.097], [1.809, 9.397, 6.007], [7.877, 7.662, 10.041], [6.841, 5.403, 6.989], [6.835, 9.361, 8.016], [9.28, 8.547, 12.152], [9.69, 3.435, 10.303], [6.793, 7.977, 8.871], [0.389, 10.054, 5.482], [3.007, 0.001, 5.774], [3.909, 1.82, 13.505], [3.948, 2.685, 5.765], [3.938, 4.521, 9.137], [1.074, 7.456, 8.21], [0.328, 6.162, 5.444], [9.141, 1.09, 8.772], [9.542, 6.713, 6.322], [3.882, 0.198, 13.593], [3.537, 4.511, 7.538], [4.181, 2.982, 9.613], [3.837, 2.299, 15.028], [8.611, 4.628, 9.932], [3.166, 1.264, 7.929], [1.465, 8.93, 7.57], [0.717, 3.465, 10.986], [3.914, 9.286, 11.498], [2.218, 7.992, 5.245], [0.388, 1.027, 11.948], [6.067, 3.87, 12.543], [8.254, 5.712, 6.209], [2.312, 1.293, 10.274], [6.946, 0.243, 7.146], [1.527, 2.068, 11.45], [9.839, 8.869, 25.351], [2.835, 2.372, 23.782], [8.084, 4.776, 25.778], [8.087, 0.962, 24.263], [9.833, 2.374, 23.78], [4.586, 0.962, 24.266], [7.859, 0.11, 20.329], [3.268, 3.588, 19.898], [2.835, 7.62, 23.766], [1.087, 10.014, 25.783], [8.116, 6.421, 22.022], [8.09, 10.018, 25.784], [9.837, 5.092, 23.963], [6.337, 8.87, 25.355], [6.335, 10.346, 23.974], [1.088, 6.207, 24.246], [8.212, 3.748, 21.83], [8.022, 1.197, 22.074], [4.583, 10.017, 25.789], [9.834, 6.482, 19.935], [9.842, 7.62, 23.763], [2.837, 3.625, 25.364], [6.336, 3.628, 25.359], [8.084, 2.332, 25.735], [2.81, 2.531, 21.692], [9.835, 3.626, 25.362], [9.838, 10.346, 23.968], [5.099, 7.931, 17.183], [4.55, 0.083, 20.363], [7.375, 9.965, 16.904], [4.588, 2.33, 25.739], [7.744, 8.121, 17.418], [9.867, 7.567, 21.646], [1.087, 0.961, 24.262], [9.849, 2.364, 21.572], [1.102, 6.542, 22.214], [1.086, 7.571, 25.722], [1.549, 3.248, 18.875], [1.087, 4.77, 25.779], [4.622, 5.127, 20.26], [9.171, 3.289, 19.555], [4.388, 8.974, 21.637], [6.337, 5.093, 23.958], [8.089, 7.578, 25.717], [6.332, 2.372, 23.779], [2.838, 5.09, 23.965], [2.826, 7.656, 21.672], [8.087, 6.21, 24.244], [4.311, 0.622, 18.32], [4.588, 4.774, 25.78], [7.822, 5.077, 18.096], [2.836, 8.868, 25.354], [0.99, 3.379, 20.862], [8.132, 5.117, 20.256], [1.082, 2.327, 25.736], [1.054, 8.587, 20.738], [2.872, 6.5, 20.049], [2.561, 9.722, 16.223], [6.339, 7.623, 23.765], [2.669, 0.983, 20.355], [4.582, 3.805, 21.927], [4.525, 1.234, 22.117], [1.266, 5.132, 18.306], [1.351, 4.72, 15.759], [4.59, 7.577, 25.717], [6.36, 4.007, 20.066], [6.331, 2.748, 21.716], [2.836, 10.345, 23.97], [1.004, 1.401, 18.193], [0.72, 0.976, 15.095], [4.587, 6.209, 24.245], [1.119, 10.435, 19.533], [2.635, 2.249, 12.601], [6.605, 6.5, 17.186], [6.399, 6.515, 20.002], [5.502, 10.459, 16.352], [8.689, 0.832, 13.209], [10.277, 3.264, 13.849], [4.511, 2.032, 16.833], [8.941, 0.047, 15.855], [6.24, 9.342, 19.975], [3.016, 5.353, 16.953], [7.387, 4.372, 13.398], [3.025, 3.366, 17.382], [7.898, 0.742, 18.327], [3.628, 6.159, 13.482], [8.001, 2.995, 17.876], [1.638, 6.771, 14.139], [10.366, 8.506, 14.852], [1.225, 7.101, 18.939], [6.18, 2.918, 17.11], [2.423, 4.626, 13.227], [4.608, 5.439, 18.073], [9.598, 1.71, 14.704], [6.332, 7.862, 21.466], [8.955, 2.713, 16.188], [3.958, 5.618, 15.377], [6.207, 1.354, 20.263], [3.962, 9.371, 17.374], [1.738, 9.088, 12.856], [1.062, 1.361, 22.274], [2.379, 7.14, 17.276], [8.3, 8.9, 21.384], [9.887, 0.62, 20.346], [0.337, 7.866, 13.134], [0.783, 4.91, 14.056], [3.08, 9.17, 19.099], [0.498, 9.766, 16.186], [4.598, 6.458, 21.998], [0.441, 9.024, 18.128], [9.519, 6.035, 13.886]]}, "structure_after_r2SCAN": {"cell_angstrom": [10.5, 10.5, 31.0], "elements": "O O Si O Si O Si O O O O Si O Si O O Si O O O O O O Si O O O O Si O O O Si Si Si O O Si O O Si O Si O O Si Si O O Si O Si Si O Si Si O O O O O O O O O O O Si O O Si Si Hf O O Hf O Hf Hf O O O O O O Hf O Hf O O O O O Hf Hf O Hf Hf O O Hf Hf O O Hf Hf Hf O O Hf O Hf O O O O O O Hf Hf O O O Hf O Hf O O O O O O O O O O O O Hf O O O Hf Hf O Zr O O O O Zr O O Ta O O O Ta Zr O O Zr O O O Ta Zr O O O Ta O O O O O Ta Ta O Zr O O O", "tags": "111000110001001010101111110011110111101001001100010100001011100110110101222222112212222211212222122111211211212111222212121211211121111121121121111111111111111111111111111111111111111", "positions_angstrom": [[6.457, 3.692, 11.032], [5.265, 2.504, 12.98], [1.866, 6.309, 10.818], [10.055, 2.446, 9.007], [4.059, 4.326, 6.057], [10.076, 6.903, 7.849], [3.326, 9.298, 12.993], [8.773, 2.604, 11.336], [9.13, 8.247, 5.97], [6.52, 6.773, 7.812], [8.006, 0.011, 5.903], [5.191, 9.506, 10.634], [5.602, 4.932, 5.992], [1.937, 6.441, 5.749], [1.367, 7.45, 9.774], [5.473, 0.71, 6.64], [7.698, 5.973, 13.826], [7.048, 4.171, 8.044], [7.223, 7.003, 12.628], [9.766, 10.467, 7.756], [8.946, 0.348, 10.252], [5.356, 8.259, 9.62], [4.843, 0.453, 9.918], [3.63, 1.466, 9.458], [5.348, 5.23, 9.522], [0.559, 6.242, 11.852], [3.003, 5.303, 5.211], [2.064, 6.485, 7.375], [9.223, 1.095, 11.686], [6.935, 6.299, 15.237], [2.6, 5.148, 9.919], [3.89, 8.071, 13.896], [3.913, 1.186, 6.484], [7.715, 8.19, 11.612], [6.859, 4.452, 9.66], [6.592, 9.406, 11.539], [3.051, 6.805, 11.78], [9.46, 9.825, 6.265], [4.932, 5.135, 12.848], [7.665, 1.368, 8.097], [1.809, 9.397, 6.007], [7.854, 7.657, 10.049], [6.841, 5.403, 6.989], [6.835, 9.361, 8.016], [9.208, 8.591, 12.138], [9.639, 3.451, 10.277], [6.793, 7.977, 8.871], [0.389, 10.054, 5.482], [3.007, 0.001, 5.774], [3.832, 1.857, 13.47], [3.948, 2.685, 5.765], [3.899, 4.531, 9.143], [1.074, 7.456, 8.21], [0.328, 6.162, 5.444], [9.141, 1.09, 8.772], [9.542, 6.713, 6.322], [3.824, 0.234, 13.541], [3.537, 4.511, 7.538], [4.124, 2.994, 9.635], [3.63, 2.35, 14.975], [8.561, 4.649, 9.933], [3.166, 1.264, 7.929], [1.465, 8.93, 7.57], [0.65, 3.503, 10.988], [3.888, 9.234, 11.501], [2.218, 7.992, 5.245], [0.326, 1.081, 11.963], [5.974, 3.913, 12.561], [8.254, 5.712, 6.209], [2.227, 1.305, 10.24], [6.946, 0.243, 7.146], [1.464, 2.098, 11.417], [9.355, 8.997, 25.355], [2.351, 2.5, 23.787], [7.6, 4.904, 25.782], [7.603, 1.09, 24.267], [9.349, 2.502, 23.784], [4.102, 1.09, 24.27], [7.391, 0.201, 20.318], [2.811, 3.649, 19.886], [2.351, 7.747, 23.77], [0.603, 10.142, 25.787], [7.639, 6.526, 22.026], [7.606, 10.146, 25.788], [9.353, 5.22, 23.968], [5.853, 8.998, 25.359], [5.851, 10.474, 23.978], [0.604, 6.335, 24.25], [7.752, 3.856, 21.831], [7.545, 1.302, 22.067], [4.099, 10.145, 25.793], [9.373, 6.548, 19.933], [9.358, 7.748, 23.768], [2.353, 3.753, 25.368], [5.852, 3.756, 25.363], [7.6, 2.46, 25.739], [2.335, 2.616, 21.682], [9.351, 3.754, 25.366], [9.354, 10.474, 23.972], [4.706, 7.948, 17.198], [4.09, 0.161, 20.375], [6.982, 10.032, 16.849], [4.104, 2.458, 25.744], [7.349, 8.193, 17.368], [9.394, 7.648, 21.635], [0.603, 1.089, 24.266], [9.374, 2.462, 21.557], [0.623, 6.645, 22.222], [0.602, 7.699, 25.726], [1.121, 3.302, 18.823], [0.603, 4.898, 25.784], [4.146, 5.207, 20.276], [8.664, 3.347, 19.553], [3.902, 9.073, 21.648], [5.853, 5.221, 23.962], [7.605, 7.705, 25.721], [5.848, 2.5, 23.783], [2.354, 5.218, 23.97], [2.355, 7.747, 21.672], [7.603, 6.338, 24.248], [3.854, 0.632, 18.335], [4.104, 4.902, 25.784], [7.35, 5.147, 18.087], [2.352, 8.996, 25.358], [0.518, 3.433, 20.798], [7.65, 5.212, 20.255], [0.598, 2.455, 25.74], [0.578, 8.667, 20.739], [2.383, 6.559, 20.068], [2.194, 9.824, 16.225], [5.855, 7.751, 23.769], [2.203, 1.051, 20.353], [4.095, 3.897, 21.938], [4.054, 1.339, 22.115], [0.85, 5.196, 18.272], [1.054, 4.818, 15.699], [4.106, 7.704, 25.721], [5.885, 4.108, 20.099], [5.856, 2.839, 21.716], [2.352, 10.472, 23.974], [0.549, 1.43, 18.169], [0.373, 1.172, 15.219], [4.103, 6.337, 24.249], [0.65, 10.508, 19.562], [2.61, 2.317, 12.521], [6.229, 6.571, 17.102], [5.937, 6.608, 20.02], [5.085, 10.486, 16.394], [8.56, 0.871, 13.16], [10.027, 3.345, 13.834], [4.073, 2.031, 16.836], [8.566, 0.127, 15.811], [5.773, 9.427, 19.996], [2.644, 5.414, 16.949], [7.287, 4.424, 13.414], [2.593, 3.401, 17.343], [7.464, 0.781, 18.303], [3.492, 6.172, 13.523], [7.545, 3.057, 17.86], [1.495, 6.838, 14.133], [10.224, 8.663, 14.808], [0.791, 7.164, 18.913], [5.699, 2.957, 17.19], [2.279, 4.662, 13.273], [4.155, 5.48, 18.132], [9.261, 1.838, 14.704], [5.869, 7.947, 21.473], [8.488, 2.817, 16.145], [3.729, 5.672, 15.451], [5.741, 1.448, 20.252], [3.53, 9.365, 17.412], [1.672, 9.157, 12.826], [0.586, 1.467, 22.27], [2.016, 7.212, 17.284], [7.849, 8.993, 21.356], [9.42, 0.708, 20.343], [0.269, 7.962, 13.15], [0.566, 4.966, 13.966], [2.627, 9.192, 19.128], [0.132, 9.926, 16.23], [4.118, 6.562, 22.005], [0.033, 9.097, 18.129], [9.352, 6.127, 13.901]]}, "run_times": ["melt and quench of 2 cells with the learned potential PET-MAD, 64 runs (183 atoms): 2,191 to 5,471 s each on 4 vCPUs (AMD EPYC, Intel Xeon).", "r²SCAN relaxation, 128 runs (183 atoms): 156 to 1,100 s each on 16 vCPUs (AMD EPYC, Intel Xeon).", "HSE06 single point, 4 runs (183 atoms): 549 to 808 s each on 16 vCPUs (AMD EPYC)."]}